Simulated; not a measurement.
{"step": "Rh(CF3C(O)CC(CF3)O)* → Rh* + CF3C(O)CC(CF3)O*", "face": "Rh(111)", "about": "Part of a network of reactions for the thermal atomic layer deposition of Rh on itself. The slab was cut from the crystal at rev-vdW-DF2's lattice (a = 3.811 Å), and is 6.6 Å thick, with its lowest 50% of atoms held. In rev-vdW-DF2's tests of this slab with Cl, CO and an adatom, a finer k-mesh than the energies' moved an energy of adsorption by up to 0.01 eV (0.6%), a wider cell (where the site was the same) by 0.04 eV (2.1%), and more held layers by 0.06 eV (3.0%), where the percentages are of those energies' mean size. The clean slab has no moment in rev-vdW-DF2, but r²SCAN+rVV10 has a magnetic state that is 3 meV an atom lower, which isn't used.", "method": "Plane-wave PAW DFT in our DFT code. rev-vdW-DF2 made the structures and vibrations, from starts that learned potentials proposed, and r²SCAN+rVV10, optB88-vdW and RPBE are single points on those structures. optB88-vdW is close kin to rev-vdW-DF2, so their agreement shows little, and RPBE has no dispersion, so it binds large fragments too weakly. A star marks what is adsorbed. Each fragment is alone in its cell on a clean face, where a film that grows is crowded and rough. Energies are electronic, with no zero-point energy unless they say so. The slab is Rh100, with its lowest 50 atoms held, in a cell of 1.57 nm² by 25 Å, with a dipole correction. Its k-mesh is 2×2 shifted for structures and 3×3 for energies, which are extrapolated from a Gaussian smearing of 0.2 eV. Each energy had a search for lower electronic states. rev-vdW-DF2's also tested for a magnet, and the other methods have spin only where it found one. Wavenumbers are with the slab held still, so by the reduced mass the stretch of a bond to one of its atoms is too low, by up to about half where that atom is much the lighter. Reactants and products are each at their lowest found, and apart, from runs that aren't among those timed here. Atoms count as bonded within 1.22 times the sum of their covalent radii plus 0.1 Å, and hollows of different stacking aren't told apart.", "search": "The learned potential PET-MAD began 32 scans, and refined the lowest, which it also tried at 24 other places. Another learned potential climbed from 32 copies of the lowest tops. DFT tried 3 of the lowest paths, and a lower one may exist. Moves between sites and conformers are taken to be faster than the step. One calculator jumped between all these structures, which is the likely cause of any warning on its trajectory's energy.", "known_errors": ["Against 15 barriers of small molecules on Ru, Rh, Ir and NiAl, derived from measurements (three are those of functionals that match molecular beams, one of them RPBE), the mean absolute error was 0.41 eV (46% of the mean size) in rev-vdW-DF2, 0.50 (55%) in r²SCAN+rVV10, 0.35 (39%) in optB88-vdW and 0.16 (18%) in RPBE. On average rev-vdW-DF2 put the 7 from the gas 0.56 eV (77%) too low, the 5 splittings on the surface 0.29 eV (31%) too low and the 3 recombinations 0.28 eV (22%) too high. In rev-vdW-DF2, 29 differences between them of over 0.2 eV (0.87 on average) were 58% off, and 86% had the right sign. So rev-vdW-DF2 missed our pass mark (0.2 eV and 25%, with differences under 50% off and 85% right in sign). RPBE met it. Trends between faces are barely tested. No measured case had a halogen, a precursor or a large ligand, or was on Mo or a silicide.", "In all 26 whole reactions that were checked against tabulated enthalpies (of metal halides, carbonyls and RuO₄), all four methods put the way from the gaseous precursor to the film too far uphill, by a mean 1.6 to 1.9 eV a molecule (47% to 57% of the mean size). Their spread doesn't show this error, and how it's shared among the steps is unknown.", "A random 162 steps were searched again on PET-MAD alone, about three times as hard and from another seed. In rev-vdW-DF2 its top was over 0.1 eV lower (about 14% of a typical barrier) in 24, and that much higher in 11. Only 10 of the lower ones were converged saddles that lead to the products, and those were at most 0.5 eV lower.", "As a test of the program alone, VASP made r²SCAN+rVV10 single points on the same structures for 1099 steps of smaller fragments without spin. Its barriers differed from our DFT code's by a mean 0.004 eV (0.6% of their mean size), and by at most 0.03."], "outcome": "The top is a saddle that was converged on DFT's forces, with a negative curvature along its mode. DFT relaxations from its two sides gave the structures before and after it. Those could stop at 0.05 eV/Å, so either may be a shelf and no true minimum.", "top_above_the_reactants_eV": {"rev-vdW-DF2": 0.51, "r²SCAN+rVV10": 0.62, "optB88-vdW": 0.43, "RPBE": 0.24, "range": "0.38 eV, 84% of their mean size (0.19 eV without RPBE)"}, "reaction_energy_eV": {"rev-vdW-DF2": 0.36, "r²SCAN+rVV10": 0.48, "optB88-vdW": 0.3, "RPBE": 0.0, "range": "0.48 eV, 168% of their mean size (0.18 eV without RPBE)", "signs": "too near zero to tell"}, "rates": {"about": "By transition-state theory, at kT/h over the highest in free energy of the top and the two sides, with no tunnelling, diffusion or count of equivalent paths. Where two fragments meet, a constant is per site, and is to be multiplied by both coverages. The adsorbate's atoms vibrate harmonically on a rigid slab, with imaginary modes and those under 50 cm⁻¹ raised to that, which understates the entropy of what is loosely bound.", "°C": [200, 300, 400], "forward": {"rev-vdW-DF2_zero_point_change_to_the_top_eV": 0.01, "rev-vdW-DF2_prefactor_over_the_top_at_300_°C_per_s": "1.1e+13", "log10_rate_constant_per_s": {"rev-vdW-DF2": [7.4, 8.5, 9.2], "r²SCAN+rVV10": [6.3, 7.5, 8.4], "optB88-vdW": [8.3, 9.2, 9.8], "RPBE": [10.3, 10.8, 11.2], "range": [4.0, 3.3, 2.8], "range_without_RPBE": [2.0, 1.7, 1.4]}}, "backward": {"rev-vdW-DF2_zero_point_change_to_the_top_eV": -0.02, "rev-vdW-DF2_prefactor_over_the_top_at_300_°C_per_s": "2.5e+12", "log10_rate_constant_per_s": {"rev-vdW-DF2": [11.0, 11.3, 11.5], "r²SCAN+rVV10": [11.2, 11.4, 11.6], "optB88-vdW": [11.2, 11.4, 11.6], "RPBE": [10.1, 10.5, 10.8], "range": [1.1, 0.9, 0.8], "range_without_RPBE": [0.2, 0.1, 0.1]}}}, "in_rev-vdW-DF2": {"apart": {"Rh(CF3C(O)CC(CF3)O)*": "Rh to 4 Rh; C to 1 Rh (×2); C to 3 Rh; O to 1 Rh", "Rh*": "Rh to 3 Rh", "CF3C(O)CC(CF3)O*": "O to 1 Rh (×2); C to 2 Rh"}, "along_the_path": {"before": {"eV_against_the_top_on_the_structures_mesh": -0.04, "parting_Rh1–O2_Å": 2.16, "bonded": "Rh to 3 Rh; O to 1 Rh (×2); C to 1 Rh; C to 2 Rh"}, "top": {"eV_against_the_top_on_the_structures_mesh": 0.0, "parting_Rh1–O2_Å": 2.33, "bonded": "Rh to 4 Rh; O to 1 Rh (×2); C to 2 Rh"}, "after": {"eV_against_the_top_on_the_structures_mesh": -0.17, "parting_Rh1–O2_Å": 3.38, "bonded": "Rh to 3 Rh; O to 1 Rh (×2); C to 2 Rh"}}, "at_the_top": {"bonds_to_the_slab_Å": {"Rh1–Rh(s)": [2.41, 2.43, 2.88, 3.02], "O2–Rh(s)": [2.15], "C4–Rh(s)": [2.11, 2.15], "O6–Rh(s)": [2.07]}, "own_bonds_Å": {"Rh1–O2": 2.33, "O2–C3": 1.29, "C3–C4": 1.42, "C4–C5": 1.43, "C5–O6": 1.27, "C5–C7": 1.55, "C7–F8": 1.35, "C7–F9": 1.35, "C7–F10": 1.34, "C3–C11": 1.54, "C11–F12": 1.35, "C11–F13": 1.36, "C11–F14": 1.35}, "bader_charge_e": -0.73, "bader_charges_e": {"Rh1": 0.2, "O2": -1.06, "C3": 0.75, "C4": -0.21, "C5": 0.82, "O6": -1.04, "C7": 1.77, "F8": -0.63, "F9": -0.62, "F10": -0.61, "C11": 1.77, "F12": -0.61, "F13": -0.63, "F14": -0.63}, "work_function_eV": {"clean": 5.42, "with_it": 5.51}, "d_band_centre_of_the_bonded_atoms_when_clean_eV": -1.77, "largest_move_of_a_slab_atom_Å": 0.18, "wavenumbers_cm-1": "37i 20 37 38 55 59 81 104 115 132 143 161 175 182 240 254 281 321 410 422 459 471 483 493 563 576 605 649 681 692 749 831 1052 1061 1088 1113 1126 1136 1227 1252 1374 1433", "structure_Å": "Rh1 0.00 0.00 1.92; O2 2.04 -1.09 2.17; C3 2.38 -2.30 2.49; C4 1.99 -3.49 1.80; C5 1.62 -4.69 2.49; O6 1.85 -5.87 2.08; C7 0.76 -4.65 3.76; F8 0.55 -3.39 4.22; F9 -0.46 -5.19 3.50; F10 1.32 -5.37 4.75; C11 3.35 -2.34 3.68; F12 2.84 -1.65 4.73; F13 4.53 -1.76 3.35; F14 3.61 -3.60 4.09; Rh(s) -0.71 -1.25 -0.01; Rh(s) -1.92 1.13 0.10; Rh(s) 2.08 -1.09 0.02; Rh(s) 0.76 1.27 0.00; Rh(s) 0.72 -3.50 0.12; Rh(s) 3.39 -3.48 0.17; Rh(s) 2.09 -5.91 0.03"}}, "notes": ["Whatever has over nine atoms other than H is in a wider cell than the rest. Each energy is taken against its own cell's clean slab."], "run_times": ["a search for a fragment's poses with the learned potential PET-MAD (114 atoms): 1,962 s on 16 vCPUs (Intel Xeon).", "a search for a step's saddles with the learned potential PET-MAD (114 atoms): 2,416 s on 16 vCPUs (Intel Xeon).", "rev-vdW-DF2 search for a saddle and its ends in our DFT code, with the learned potential PET-MAD choosing the steps, 2 runs (114 atoms): 1,124 to 1,490 s each on 16 vCPUs (AMD EPYC).", "rev-vdW-DF2 relaxation of a slab in our DFT code (100 atoms): 59 s on 16 vCPUs (AMD EPYC).", "rev-vdW-DF2 single point on a slab in our DFT code, with a search for lower electronic states, 2 runs (100 atoms): 37 to 712 s each on 16 vCPUs (AMD EPYC).", "r²SCAN+rVV10 single point on a slab in our DFT code, with a search for lower electronic states, 2 runs (100 to 114 atoms): 352 to 980 s each on 16 vCPUs (AMD EPYC, Intel Xeon).", "optB88-vdW single point on a slab in our DFT code, with a search for lower electronic states, 2 runs (100 to 114 atoms): 75 to 125 s each on 16 vCPUs (AMD EPYC).", "RPBE single point on a slab in our DFT code, with a search for lower electronic states, 2 runs (100 to 114 atoms): 57 to 106 s each on 16 vCPUs (AMD EPYC).", "searches for saddles and their ends with a learned potential, and not DFT (114 atoms): 17 s on one shared H100.", "a run of our DFT code that needed more memory (114 atoms): 1,894 s on 16 vCPUs (Intel Xeon).", "rev-vdW-DF2 single point on a slab in our DFT code, with a search for lower electronic states (114 atoms): 505 s on 32 vCPUs (Intel Xeon).", "rev-vdW-DF2 force constants of an adsorbate by finite differences in our DFT code, 3 runs (114 atoms): 807 to 3,299 s each on 16 vCPUs (AMD EPYC, Intel Xeon)."]}